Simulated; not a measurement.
{"formula": "Sr4Pt3Si", "space_group": "Pmm2", "property": "orbital make-up of the electronic states", "method": {"name": "r²SCAN, with Löwdin's projections of the states", "program": "our DFT code", "known_error": "In our tests on 61 crystals, our DFT code and VASP agreed within 0.05 eV on a centre and 1 point on a share nine times in ten, but another choice of orbitals often changes a share by 10 to 60% of itself, and typically moves a centre by 0.1 eV, or by 0.3 for an early metal's d and 0.7 for a metal's p."}, "notes": ["Our DFT code projects the states on free atoms' orbitals, made orthogonal by Löwdin's method, and our own script averages over energy, so counts and shares are approximate.", "A shell's centre is the mean energy of the middle 80% of its filled states, over all its element's atoms, and its marks are the means around their 10% and 90% points. Its count includes its share of the bonds, so a formally empty shell has one too.", "Energies are from the Fermi level, and states are counted down to −12 eV, or −17 for Si 3p. A shell may have gaps between its marks, so its centre is a mean and needn't be a level. Weight in a distant band can pull a mark far out, and the centre too.", "Densities of states are of both spins, and are converged to about 5%, except beside narrow peaks and in dips. Those at the Fermi level are averaged over about 0.1 eV, so beside a steep edge they take in its tail.", "The rest of the states lies in shells that aren't named, such as most elements' outer s, or in no orbital, as between the atoms. Most metals' empty p shells aren't projected on, so their neighbours' counts and shares take in part of that weight.", "The empty d shell of Sr is projected on for the shares, and not for the counts.", "The d shell of Sr is wide enough to take in part of the neighbours' states, so its weight at the Fermi level can be too high.", "These states are calculated without spin–orbit coupling, which would split Pt 5d."], "structure": {"cell": {"a": 4.374, "b": 4.508, "c": 11.187}, "sites": [["Sr", "1a", 0, 0, 0], ["Sr", "1b", 0, 0.5, 0.4918], ["Sr", "1c", 0.5, 0, 0.7032], ["Sr", "1d", 0.5, 0.5, 0.2192], ["Pt", "1a", 0, 0, 0.2793], ["Pt", "1b", 0, 0.5, 0.8104], ["Pt", "1c", 0.5, 0, 0.4272], ["Si", "1d", 0.5, 0.5, 0.8954]], "relaxed_in": "r²SCAN", "starting_structure": "a calculated one from the Alexandria database"}, "values": {"filled_shells": {"Pt 5d": {"electrons_per_atom": 9.4, "centre_eV": -2.8, "lower_mark_eV": -4.0, "upper_mark_eV": -1.3}, "Si 3p": {"electrons_per_atom": 3.6, "centre_eV": -2.32, "lower_mark_eV": -4.8, "upper_mark_eV": -0.3}}, "states_at_the_fermi_level_per_eV_per_atom": 0.39, "mean_states_per_eV_per_atom_in_ranges_from_the_fermi_level": {"−1.5 to 0 eV": 0.65, "−0.3 to 0 eV": 0.4, "0 to 0.3 eV": 0.45, "0 to 1.5 eV": 0.53}, "shares_at_the_fermi_level_percent": {"Sr 4d": 38, "Si 3p": 26, "Pt 5d": 16, "the rest": 21}, "states_at_the_fermi_level_per_eV_per_atom_of_its_element": {"Sr 4d": 0.29, "Pt 5d": 0.16, "Si 3p": 0.8}}, "ground_state": {"method": "r²SCAN", "program": "our DFT code", "energy_above_hull_meV_per_atom": 92, "magnetic_order": "none"}, "notes_on_the_results": {"notes": ["Within 1.5 eV of the Fermi level the density of states, per eV and atom and averaged over about 0.1 eV, is highest (1.16) at the lower end of that range. Within 1.5 eV of the Fermi level it is lowest (0.33) at +0.40 eV."]}, "run_times": {"this_property": ["Our DFT code, r²SCAN single point with density of states, 2 runs (8 atoms, 256 k-points, 1,350-point k-mesh for the density of states): 35 to 45 s each on 16 vCPUs (AMD EPYC).", "Of these, the runs added for the analysis of the shells (methods run: r²SCAN) used 12 vCPU-minutes.", "Of these, the runs added for the analysis of the Fermi level (methods run: r²SCAN) used 9.3 vCPU-minutes.", "A calculation may also rest on runs that weren't added for it."]}}